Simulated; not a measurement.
{"formula": "AgCd2InS4", "space_group": "I-42m", "property": "effective masses", "method": {"name": "r²SCAN+rVV10 without spin–orbit coupling or phonons, as the bare bands' conductivity masses, averaged over each edge's carriers at 300 K", "program": "The DFT code and BoltzTraP2 26.3.1", "known_error": "In our tests against HSE06 with spin–orbit coupling, r²SCAN's mean masses were 8% off for the electrons of 12 semiconductors and 13% off for the holes of nine, which were mostly too light."}, "notes": ["A carrier's mass is the harmonic mean over directions.", "The distance to the next band is the least at one k-point, among the states within 0.1 eV of the edge.", "The remaining notes are on the crystal's structure and ground state.", "r²SCAN+rVV10 puts Cu's and Ag's filled d levels too high, so such a compound's gap is typically 0.6 to 1.1 eV too narrow, and can close."], "structure": {"cell": {"a": 5.868, "c": 11.449}, "sites": [["Ag", "2a", 0, 0, 0], ["Cd", "4d", 0, 0.5, 0.25], ["In", "2b", 0, 0, 0.5], ["S", "8i", 0.2444, 0.2444, 0.377]], "relaxed_in": "r²SCAN+rVV10", "starting_structure": "a calculated one from the Alexandria database"}, "values": {"electron_mass_mₑ": 0.15, "electron_masses_by_direction_mₑ": {"in the ab plane": 0.16, "along c": 0.15}, "electron_density_of_states_mass_mₑ": 0.15, "effective_density_of_conduction_states_at_300_K_per_cm3": 1.4e+18, "conduction_bottom_at": "Γ", "distance_to_the_next_conduction_band_eV": 2.16, "hole_mass_mₑ": 0.88, "hole_masses_by_direction_mₑ": {"in the ab plane": 1.1, "along c": 0.67}, "hole_density_of_states_mass_mₑ": 0.97, "effective_density_of_valence_states_at_300_K_per_cm3": 2.4e+19, "valence_top_at": "Γ", "distance_to_the_next_valence_band_eV": 0.06}, "ground_state": {"method": "r²SCAN+rVV10", "program": "dft", "energy_above_hull_meV_per_atom": 5, "magnetic_order": "none"}, "run_times": {"this_property": ["r²SCAN+rVV10 single point with band energies (8 atoms, 75 k-points, bands at 30 k-points): 19 s on 4 vCPUs (AMD EPYC).", "r²SCAN+rVV10 single point with band energies, 5 runs (8 atoms, 75 k-points): from 15 s (bands at 121 k-points) to 29 s (bands at 320 k-points) on 16 vCPUs, summing to 1.8 min.", "BoltzTraP2, band interpolation and Boltzmann transport (8 atoms, 4 bands, 438 irreducible k-points): 12 s on 4 vCPUs (AMD EPYC).", "Together these used 31 vCPU-minutes."]}}